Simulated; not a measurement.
{"subject": "Ge with N on 1.85% of the Ge sites (8.1×10²⁰ cm⁻³)", "series": ["Dopants on 1.85% of the Ge sites of Ge (8.1×10²⁰ cm⁻³)", "N in Ge"], "host": {"name": "Ge", "space_group": "Fd-3m", "conventional_vectors_ang": {"a": [5.676, 0.0, 0.0], "b": [0.0, 5.676, 0.0], "c": [0.0, 0.0, 5.676]}, "about": "Its lattice was relaxed beforehand in our DFT code, with r²SCAN. Its conduction edge is taken at L, whose valleys hold nearly all of its electrons, though at this lattice most of these methods put the valley at Γ a little lower.", "conduction_edge_at": "L", "valence_edge_at": "Γ"}, "cell": {"about": "One neutral dopant in a periodic cell with the undoped lattice, so the dopants form an ordered array, all of them substitutional, with no pairs, clusters or compensating defects. It doesn't show whether so much can be dissolved, or how much of it would be active in a real sample. In particular, one neutral dopant can't form a negative DX centre by taking another's electron.", "formula": "Ge53N", "nearest_dopants_apart_ang": 12.0, "vectors_ang": [[0.0, 8.515, 8.515], [8.515, 0.0, 8.515], [8.515, 8.515, 0.0]]}, "structure": {"method": "r²SCAN in VASP 6.6.1 (our patched build), on a k-mesh of 3×3×3, through Γ, with our own optimiser. PBEsol first relaxed 6 starts with no symmetry in a cell of 64 atoms: the dopant on its site, with its neighbours moved out or in, with a bond broken in either of two ways, and shaken. r²SCAN then relaxed the lowest few there, each with the symmetry that it nearly had, and the best once more with no symmetry and a bond stretched. The lowest, and up to three others that might be lower at this concentration, were then relaxed in this cell. A form with less symmetry is taken only if it's lower by about 0.03 eV. In r²SCAN, a dopant whose valence differs from the replaced atom's began with a moment, and unless one is given lost it, or was lower without it. A hybrid's own relaxation, which wasn't run, might trap a carrier that this leaves free.", "site": "Ge site, beside 4 Ge", "point_group": "-43m", "keeps_the_site's_symmetry": true, "dopant's_move_ang": 0.0, "bonds_ang": ["Ge 2.164", "Ge 2.164", "Ge 2.164", "Ge 2.164"], "the_replaced_atom's_bonds_ang": ["Ge 2.458", "Ge 2.458", "Ge 2.458", "Ge 2.458"], "atoms_near_the_dopant_ang": ["N 0.000 0.000 0.000", "Ge -1.249 1.249 1.249", "Ge 1.249 -1.249 1.249", "Ge -1.249 -1.249 -1.249", "Ge 1.249 1.249 -1.249", "Ge -2.794 0.009 -2.794", "Ge -0.009 2.794 -2.794", "Ge -2.794 2.794 -0.009", "Ge 2.794 2.794 0.009", "Ge -2.794 -2.794 0.009", "Ge 2.794 0.009 2.794", "Ge -0.009 -2.794 2.794", "Ge 0.009 2.794 2.794", "Ge -2.794 -0.009 2.794", "Ge 0.009 -2.794 -2.794", "Ge 2.794 -0.009 -2.794", "Ge 2.794 -2.794 -0.009"]}, "lattice_strain": {"method": "r²SCAN in VASP 6.6.1 (our patched build): the doped cell's stress, less the undoped cell's and corrected for the plane waves' cutoff and the forces left on its atoms, over the host's stiffness. This is the strain that would free the cell, to first order, averaged over the dopant's orientations. It includes the free carriers' own effect. The bands below are at the undoped lattice, and the gap's further change is the undoped host's under this strain, in r²SCAN.", "known_error": "Against measured lattices, for 17 dopants in Si, Ge, diamond, GaAs, GaSb and two oxides, the median error in the strain over the dopants' density was 0.25 Å³, or 9%, with every sign right, which passed our check. In those oxides, Nb's in SrTiO₃ was 1% too large, and Sn's in In₂O₃ 37% too small. It has no layered host.", "mean_linear_strain_percent": -0.551, "linear_strain_over_the_dopants'_density_ang3": -6.81, "gap's_further_change_eV": 0.056}, "bands": {"method": "Each method is a self-consistent run in VASP 6.6.1 (our patched build) on the structure above, with a Gaussian smearing of 0.08 eV and no spin–orbit coupling. Our own script unfolds its orbitals by projecting them on the host's Bloch states. A doped cell's band edge is where most of the weight of the host's edge state has gone, so the dopant's own states may lie in the gap beyond it. Where the dopant splits degenerate states, an edge or valley is the mean of those that fold onto one k-point of the cell. Changes are from the same cell with no dopant, and an edge's own shift is against the mean potential at the cores of the host's atoms beyond the dopant's neighbours. A share on an atom is that of the weight within all the atoms' spheres. Carriers count as free where over half of their orbital (or 35%, if that gives a whole number of them) lies on the host's few states nearest the edge, or nearly all on its nearest dozen, and the edge itself holds some. Two filled orbitals that share one such state evenly count as one. The plane waves reach 430 eV, with the PAW files Ge_GW and N_GW. Levels are from the doped cell's valence edge, and their ranges are over the k-points that were run. The dopant's own are the states with over a quarter of their weight on it, within the energies that were looked at. For these levels, an edge that isn't well defined is taken as the undoped cell's, aligned by the potential at the cores, or, in a cell with no free carriers or partly filled band, as its lowest empty level, if that is higher.", "known_error": "Which of a dopant's carriers are bound, and its own levels, weren't checked against measurements, and one dopant in a cell can't be a mixture of charge states. Mo on 6.25% of In₂O₃'s In sites has no free electrons here in HSE06, though measured Mo-doped films have 2 to 5×10²⁰ cm⁻³. In our tests on F in ZnO and Al in Si, a cutoff of 620 eV with finer grids moved the meta-GGAs' change of gap, Fermi level and mass by at most 1%. For Al in 54 atoms of Si, a finer k-mesh moved HSE06's by 3%, 1% and under 1%. The array's shape matters. For 147 dopants in two shapes of cell, scaled to one concentration, r²SCAN's change of gap differed by a median of 0.012 eV (28% of it), and for one in ten by over 0.04 eV, or more than its own size.", "HSE06, a screened hybrid": {"k_mesh": "2×2×2, through Γ", "spin": "It was run without spin.", "outcome": "The dopant mixes so strongly with the host's conduction band that its electrons are neither clearly free nor clearly bound, so they are given no number, Fermi level or mass.", "undoped_gap_eV": 0.752, "conduction_edge": {"note": "It isn't well defined, since the dopant spreads its weight over levels that lie well apart.", "split_between": [{"shift_eV": -0.761, "weight_percent": 31}, {"shift_eV": 0.222, "weight_percent": 66}]}, "valence_edge": {"shift_eV": -0.065, "weight_kept_percent": 93, "on_the_dopant_percent": 1.5}, "next_valleys": [{"band": "conduction", "at": "Γ", "from_the_edge_when_undoped_eV": -0.035, "change_eV": null}, {"band": "conduction", "at": "0.81 of the way from Γ to X", "from_the_edge_when_undoped_eV": 0.318, "change_eV": null}], "impurity_bands_in_the_gap": [{"range_at_its_few_k_points_eV": [-0.11, 0.77], "on_the_dopant_percent": 10, "on_its_neighbours_percent": 31, "can_hold_electrons": 2}], "energies_looked_at_eV": [-1.2, 2.5], "notes": ["Its k-mesh is too coarse to give a wide band's mean level or filling, and may part one such band into several entries.", "In this method the undoped conduction band has another state 0.03 eV further into the gap than the edge that is followed, and so a narrower gap than is given."]}, "r²SCAN, a meta-GGA": {"k_mesh": "6×6×6, through Γ", "spin": "It was run without spin.", "outcome": "The dopant mixes so strongly with the host's conduction band that its electrons are neither clearly free nor clearly bound, so they are given no number, Fermi level or mass.", "undoped_gap_eV": 0.448, "conduction_edge": {"note": "It isn't well defined, since the dopant spreads its weight over levels that lie well apart.", "split_between": [{"shift_eV": -0.697, "weight_percent": 31}, {"shift_eV": 0.222, "weight_percent": 65}]}, "valence_edge": {"shift_eV": -0.069, "weight_kept_percent": 92, "on_the_dopant_percent": 1.8}, "next_valleys": [{"band": "conduction", "at": "Γ", "from_the_edge_when_undoped_eV": -0.061, "change_eV": null}, {"band": "conduction", "at": "0.81 of the way from Γ to X", "from_the_edge_when_undoped_eV": 0.346, "change_eV": null}], "conduction_band_at_the_level_that_one_electron_for_each_dopant_would_reach": {"slope_over_the_undoped_band's": 0.85, "at_each_pair_of_k_points": [0.61, 0.66, 0.95, 0.95], "with_only_the_seven_nearest_put_down_to_the_array": 0.83, "with_the_array's_own_slowing": 0.72, "weight_kept_percent": 68, "on_the_dopant_percent": 5.5, "mostly_in_its_shell": "p", "on_the_replaced_atom_when_undoped_percent": 1.9}, "impurity_bands_in_the_gap": [{"mean_eV": 0.13, "range_eV": [-0.29, 0.6], "filled_percent": 50, "on_the_dopant_percent": 12, "on_its_neighbours_percent": 27, "can_hold_electrons": 2}], "energies_looked_at_eV": [-1.1, 2.2], "notes": ["In this method the undoped conduction band has another state 0.06 eV further into the gap than the edge that is followed, and so a narrower gap than is given."]}, "TASK, a meta-GGA made for band gaps": {"k_mesh": "6×6×6, through Γ", "spin": "It was run without spin.", "outcome": "It gives no free carriers to the host's bands. The Fermi level lies in a partly filled band of the dopant's own making.", "undoped_gap_eV": 0.786, "conduction_edge": {"note": "It isn't well defined, since the dopant spreads its weight over levels that lie well apart.", "split_between": [{"shift_eV": -0.843, "weight_percent": 28}, {"shift_eV": 0.216, "weight_percent": 69}]}, "valence_edge": {"shift_eV": -0.075, "weight_kept_percent": 92, "on_the_dopant_percent": 1.7}, "next_valleys": [{"band": "conduction", "at": "Γ", "from_the_edge_when_undoped_eV": -0.077, "change_eV": null}, {"band": "conduction", "at": "0.81 of the way from Γ to X", "from_the_edge_when_undoped_eV": 0.439, "change_eV": null}], "impurity_bands_in_the_gap": [{"mean_eV": 0.29, "range_eV": [-0.23, 0.81], "filled_percent": 50, "on_the_dopant_percent": 13, "on_its_neighbours_percent": 30, "can_hold_electrons": 2}], "energies_looked_at_eV": [-1.2, 2.7], "notes": ["In this method the undoped conduction band has another state 0.08 eV further into the gap than the edge that is followed, and so a narrower gap than is given."]}, "LAK, a meta-GGA made for gaps and bonding": {"k_mesh": "6×6×6, through Γ", "spin": "It was run without spin.", "outcome": "It gives no free carriers to the host's bands. The Fermi level lies in a partly filled band of the dopant's own making.", "undoped_gap_eV": 0.754, "conduction_edge": {"note": "It isn't well defined, since the dopant spreads its weight over levels that lie well apart.", "split_between": [{"shift_eV": -0.793, "weight_percent": 27}, {"shift_eV": 0.203, "weight_percent": 70}]}, "valence_edge": {"shift_eV": -0.062, "weight_kept_percent": 93, "on_the_dopant_percent": 1.6}, "next_valleys": [{"band": "conduction", "at": "Γ", "from_the_edge_when_undoped_eV": 0.032, "change_eV": null}, {"band": "conduction", "at": "0.81 of the way from Γ to X", "from_the_edge_when_undoped_eV": 0.301, "change_eV": null}], "conduction_band_at_the_level_that_one_electron_for_each_dopant_would_reach": {"slope_over_the_undoped_band's": 0.83, "at_each_pair_of_k_points": [0.54, 0.6, 0.96, 0.96], "with_only_the_seven_nearest_put_down_to_the_array": 0.81, "with_the_array's_own_slowing": 0.71, "weight_kept_percent": 67, "on_the_dopant_percent": 6.1, "mostly_in_its_shell": "p", "on_the_replaced_atom_when_undoped_percent": 1.9}, "impurity_bands_in_the_gap": [{"mean_eV": 0.27, "range_eV": [-0.21, 0.73], "filled_percent": 50, "on_the_dopant_percent": 13, "on_its_neighbours_percent": 30, "can_hold_electrons": 2}], "energies_looked_at_eV": [-1.2, 2.4]}, "agreement": "The methods that give one agree on the number of free carriers."}, "run_times": ["PBEsol relaxation of a doped cell in VASP, 6 runs (64 atoms): 195 to 635 s each on 8 vCPUs (AMD EPYC, Intel Xeon).", "r²SCAN relaxation of a doped cell in VASP, 2 runs (64 atoms): 309 to 2,069 s each on 32 vCPUs (AMD EPYC).", "r²SCAN relaxation of a doped cell in VASP (54 atoms): 483 s on 16 vCPUs (AMD EPYC).", "r²SCAN bands of the doped cell in VASP (54 atoms): 587 s on 32 vCPUs (AMD EPYC).", "r²SCAN stress of the doped cell in VASP (54 atoms): 1,380 s on 16 vCPUs (AMD EPYC).", "r²SCAN stress of the undoped cell in VASP (54 atoms): 991 s on 16 vCPUs (AMD EPYC).", "r²SCAN bands of the undoped cell in VASP (54 atoms): 500 s on 32 vCPUs (AMD EPYC).", "TASK bands of the doped cell in VASP (54 atoms): 596 s on 32 vCPUs (AMD EPYC).", "TASK bands of the undoped cell in VASP (54 atoms): 473 s on 32 vCPUs (AMD EPYC).", "LAK bands of the doped cell in VASP (54 atoms): 1,202 s on 32 vCPUs (AMD EPYC).", "LAK bands of the undoped cell in VASP (54 atoms): 755 s on 32 vCPUs (AMD EPYC).", "HSE06 bands of the doped cell in VASP (54 atoms): 2,068 s on 32 vCPUs (AMD EPYC).", "HSE06 bands of the undoped cell in VASP (54 atoms): 1,942 s on 32 vCPUs (AMD EPYC).", "HSE06 bands of the undoped cell with carriers in a uniform background in VASP (54 atoms): 1,848 s on 32 vCPUs (AMD EPYC)."]}